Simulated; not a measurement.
{"formula": "Tl4Ta2S11", "space_group": "P-1", "property": "relaxed structure and ground state", "method": {"name": "PBE0", "program": "dft", "in_general": "The crystal is relaxed with density functional theory in a plane-wave PAW code, using PBE0, a hybrid functional with a quarter of exact exchange, with spin. DFT starts from a learned potential's guess (PET-MAD or PET-OMat) where that lies near the starting structure, and from the starting structure too where the guess goes far. A few collinear magnetic orders are tried wherever a moment survives, and the relaxation keeps the starting symmetry unless such an order lowers it. All this is at 0 K, for perfectly ordered crystals, without zero-point energy, spin–orbit coupling, a Hubbard U or long-range dispersion forces. Here r²SCAN relaxes each crystal first and searches its magnetic orders. PBE0 then relaxes it again on a coarser k-mesh, and its energy is corrected to the usual mesh by the change that r²SCAN shows between the two. In HSE06, where we tested it, that leaves an error of about 2 meV per atom in an insulator, and up to 20 in a metal. Where both functionals give a crystal no moments and a gap of over 0.15 eV, and r²SCAN shows that the coarser mesh displaces its structure, that is corrected in the same way.", "caveats": ["Here k is in the reciprocal axes of the conventional cell. PBE0 is meant for wide gaps. In our tests, those that it put under 5 eV were 0.5 eV too wide on average, though ZnO's and AgCl's were a little too narrow.", "Spin–orbit coupling, which is left out, may narrow this gap. In our tests on 202 insulators with thallium, pooled over methods from PBE and r²SCAN to hybrids and G₀W₀, it took 0.15 eV off the gap in the median, and up to 1.0."]}, "structure": {"cell": {"a": 8.23, "b": 9.189, "c": 13.364, "alpha": 72.06, "beta": 88.87, "gamma": 84.41}, "sites": [["Tl", "2i", 0.0019, 0.2612, 0.3879], ["Tl", "2i", 0.2687, 0.576, 0.9132], ["Tl", "2i", 0.2875, 0.0376, 0.9259], ["Tl", "2i", 0.4576, 0.2417, 0.5277], ["Ta", "2i", 0.1622, 0.8883, 0.3082], ["Ta", "2i", 0.3721, 0.643, 0.1921], ["S", "2i", 0.0138, 0.3147, 0.6195], ["S", "2i", 0.0849, 0.9342, 0.753], ["S", "2i", 0.1111, 0.5793, 0.1468], ["S", "2i", 0.1132, 0.8108, 0.1278], ["S", "2i", 0.1296, 0.1318, 0.1692], ["S", "2i", 0.2231, 0.9541, 0.4539], ["S", "2i", 0.2297, 0.6054, 0.3852], ["S", "2i", 0.4046, 0.5016, 0.6898], ["S", "2i", 0.4528, 0.3673, 0.2522], ["S", "2i", 0.4458, 0.8676, 0.2433], ["S", "2i", 0.5003, 0.2898, 0.9677]], "relaxed_in": "PBE0", "starting_structure": "a measured one from the Crystallography Open Database", "before_relaxation": {"space_group": "P-1", "cell": {"a": 7.837, "b": 8.902, "c": 13.176, "alpha": 72.69, "beta": 88.74, "gamma": 85.67}, "sites": [["Tl", "2i", 0.0016, 0.2809, 0.382], ["Tl", "2i", 0.249, 0.5836, 0.9148], ["Tl", "2i", 0.2805, 0.0342, 0.9317], ["Tl", "2i", 0.4362, 0.2377, 0.5264], ["Ta", "2i", 0.1626, 0.8912, 0.3095], ["Ta", "2i", 0.3792, 0.6347, 0.1955], ["S", "2i", 0.027, 0.3195, 0.6167], ["S", "2i", 0.0966, 0.9327, 0.7501], ["S", "2i", 0.104, 0.5601, 0.1519], ["S", "2i", 0.107, 0.8018, 0.13], ["S", "2i", 0.1286, 0.1423, 0.1677], ["S", "2i", 0.2274, 0.9607, 0.4554], ["S", "2i", 0.2299, 0.5995, 0.3903], ["S", "2i", 0.3858, 0.5087, 0.6865], ["S", "2i", 0.4588, 0.3504, 0.2578], ["S", "2i", 0.4595, 0.8722, 0.243], ["S", "2i", 0.4888, 0.2976, 0.967]]}}, "values": {"volume_Å3_per_atom": 28.15, "density_g_per_cm3": 5.32, "formation_energy_eV_per_atom": -0.66, "band_gap_eV": 3.05, "least_direct_gap_eV": 3.11, "magnetic_order": "none"}, "measured": ["Measured at an unlisted temperature: a = 7.837 Å, b = 8.902 Å, c = 13.176 Å, α = 72.69°, β = 88.74° and γ = 85.67° (Teske and Bensch, Zeitschrift für anorganische und allgemeine Chemie 627, 385, 2001; COD 1535383). The relaxed volume is 9.3% larger. In the measured cell, the relaxed fractional coordinates put every atom within 0.18 Å of its measured place."], "notes_on_the_results": {"notes": ["Relaxed Tl₄Ta₂S₁₁: space group P-1, 34 atoms in the primitive cell, 28.15 Å³ per atom, 5.32 g/cm³", "Neighbours: Tl1 has 5 S at 3.10 to 3.58 Å [4 more S at 3.79 to 3.86 Å]. Tl2 and Tl3 have 6 S at 3.00 to 3.54 Å [1 more S at 3.76 to 3.79 Å]. Tl4 has 5 S (2 at 3.01 and 3 at 3.39 to 3.50 Å, the nearest two 73° apart) [2 more S at 3.65 to 3.68 Å]. Ta1 and Ta2 have 7 S at 2.29 to 2.76 Å [distorted TaS₇ pentagonal bipyramid]. S1, S3 and S5 have 1 S at 2.06 to 2.08 Å, 1 Ta at 2.42 Å (S–S–Ta 66 to 67°) and 1 Tl at 3.28 to 3.58 Å. S2 has 1 S at 2.08 Å, 1 Ta at 2.46 Å (S–S–Ta 64°) and 3 Tl (1 at 3.11, 1 at 3.29 and 1 at 3.54 Å). S4 has 1 S at 2.07 Å, 2 Ta at 2.50 and 2.76 Å and 2 Tl at 3.26 and 3.45 Å. S6 has 1 Ta at 2.29 Å and 3 Tl (1 at 3.01, 1 at 3.10 and 1 at 3.13 Å). S7 has 1 S at 2.06 Å, 2 Ta at 2.49 and 2.75 Å and 1 Tl at 3.43 Å. S8 has 1 S at 2.08 Å, 1 Ta at 2.44 Å (S–S–Ta 65°) and 2 Tl at 3.39 and 3.41 Å. S9 has 1 S at 2.08 Å, 1 Ta at 2.44 Å (S–S–Ta 65°) and 2 Tl at 3.12 and 3.50 Å. S10 has 2 Ta at 2.48 and 2.50 Å (87° apart) and 2 Tl at 3.01 and 3.11 Å. S11 has 1 Ta at 2.30 Å and 4 Tl at 3.00 to 3.25 Å. The shortest Ta–Ta distance is 3.43 Å, Tl–Ta 3.73 Å and Tl–Tl 3.95 Å.", "Formation energy: −0.660 eV per atom, from hcp Tl (space group P6_3/mmc), bcc Ta (space group Im-3m) and orthorhombic S₈ (space group Fddd).", "Magnetism: no moments.", "r²SCAN had relaxed the crystal to 26.78 Å³ per atom.", "Band gap (PBE0): 3.05 eV, indirect, from a point near k = (−0.18, 0.22, 0.05) to a point near k = (−0.27, 0.46, 0.52). At their nearest, the two edges' k-points lie 0.25 Å⁻¹ apart. The least direct gap is 3.11 eV, at a point near k = (−0.18, 0.22, 0.05). Spin–orbit coupling, which is left out, may narrow this gap. In our tests on 202 insulators with thallium, pooled over methods from PBE and r²SCAN to hybrids and G₀W₀, it took 0.15 eV off the gap in the median, and up to 1.0. On this structure r²SCAN's gap is 1.78 eV, and its least direct gap is 1.82 eV. Here k is in the reciprocal axes of the conventional cell. PBE0 is meant for wide gaps. In our tests, those that it put under 5 eV were 0.5 eV too wide on average, though ZnO's and AgCl's were a little too narrow."]}, "run_times": {"this_calculation": ["The learned potential PET-MAD, first guess at the structure, which DFT may not use (34 atoms): 15 s on 4 vCPUs (Intel Xeon).", "r²SCAN single point, 2 runs (34 atoms): 41 s (48 k-points) and 44 s (18 k-points, spin-polarised) on 16 vCPUs (Intel Xeon).", "r²SCAN single point (34 atoms, 8 k-points): 12 s on 4 vCPUs (AMD EPYC).", "r²SCAN relaxation, 2 runs (34 atoms): 40 s (18 k-points, 9 steps) and 45 s (60 k-points, 2 steps) on 16 vCPUs.", "PBE0 relaxation (34 atoms, 8 k-points, 9 steps): 2.6 min on 32 vCPUs (AMD EPYC).", "r²SCAN single point with band energies, 4 runs (34 atoms, 18 k-points): from 31 s (bands at 30 k-points) to 57 s (bands at 84 k-points) on 16 vCPUs, summing to 2.7 min.", "PBE0 single point with band energies (34 atoms, 6 k-points, bands at 4 k-points): 55 s on 32 vCPUs (AMD EPYC).", "Together these used 3.4 vCPU-hours."]}}